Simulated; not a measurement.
{"formula": "MnGeS3", "space_group": "P2_1/c", "property": "one free layer's structure and bands, and the energy to peel it off the crystal", "method": {"name": "r²SCAN+rVV10, with HSE06 for the gap that is marked so", "program": "dft", "known_error": "Layers with moments or a Hubbard U are all but untested against measurement, and in our tests of r²SCAN+rVV10 on others its exfoliation energies lay within the wide scatter of measurements for three crystals and 35% under the one measurement for a fourth, the gaps of 11 monolayers were on average a fifth narrower than tunnelling spectra give on a substrate (which itself narrows them), and the ionisation energies of three dichalcogenides were within 0.15 eV of the usual values on a substrate, so that with the narrow gaps their affinities came out 0.4 to 0.6 eV too large, while wide-gap BN's ionisation energy was 1.5 eV too small. Those tests were all without HSE06."}, "notes": ["X lies along the layer's a, and Y along its b.", "The layer's values leave out spin–orbit coupling.", "The free layer keeps the order of spins that it has within the crystal, and no other was tried.", "The shortest contact between the crystal's layers is S–S.", "The layer was relaxed with about 14 Å of vacuum between its images, keeping its symmetry, and wasn't tested for distortions or unstable vibrations. Its cell is converged to about 0.3% by its stress, with any steps made between relaxations in fixed cells.", "The space group and the ground state are the bulk crystal's, as are the sizes of the errors in the later notes, though their warnings about the method hold for the layer too.", "The remaining notes are on the crystal's structure and ground state.", "A non-collinear magnetic order, of which none was calculated, may be lower.", "Without a U, the gap in r²SCAN+rVV10 of a compound with moments on an open d shell can be several times too narrow.", "r²SCAN+rVV10 can choose the wrong magnetic order, or give one to a crystal that really has none."], "caution": "Some of these results are doubtful; see the notes after them.", "values": {"exfoliation_energy_meV_per_Å2": 14.0, "exfoliation_energy_meV_per_atom": 39, "layer_band_gap_eV": 1.85, "layer_gap_is_direct": false, "layer_least_direct_gap_eV": 2.02, "layer_valence_top_at": "X", "layer_conduction_bottom_at": "Γ", "layer_band_gap_hse06_eV": 2.94, "layer_ionisation_energy_eV": 5.84, "layer_electron_affinity_eV": 3.98, "layer_magnetic_order": "antiferromagnetic", "layer_thickness_between_outermost_nuclei_Å": 7.94, "layer_strain_when_freed_percent": {"least": -0.1, "greatest": 0.4}, "layer_spacing_in_the_crystal_Å": 8.55, "shortest_contact_between_layers_Å": 3.58}, "structure": {"free_layer": {"layer_group_in_its_standard_setting": "p2_1/b11", "cell": {"a": 6.688, "b": 8.384, "gamma": 90.0}, "columns": ["element", "x", "y", "height_Å", "moment_within_its_sphere_μB"], "atoms": [["Mn", 0.213, 0.4363, -0.085, -4.2], ["Mn", 0.713, 0.0637, -0.085, 4.2], ["Mn", 0.287, 0.9363, 0.085, -4.2], ["Mn", 0.787, 0.5637, 0.085, 4.2], ["Ge", 0.4714, 0.8026, -2.59, 0.0], ["Ge", 0.9714, 0.6974, -2.59, 0.0], ["Ge", 0.0286, 0.3026, 2.59, 0.0], ["Ge", 0.5286, 0.1974, 2.59, 0.0], ["S", 0.2186, 0.7559, -3.968, 0.01], ["S", 0.7186, 0.7441, -3.968, -0.01], ["S", 0.4626, 0.0524, -1.853, -0.01], ["S", 0.9626, 0.4476, -1.853, 0.01], ["S", 0.4524, 0.6641, -0.685, -0.03], ["S", 0.9524, 0.8359, -0.685, 0.03], ["S", 0.0476, 0.1641, 0.685, -0.03], ["S", 0.5476, 0.3359, 0.685, 0.03], ["S", 0.0374, 0.5524, 1.853, -0.01], ["S", 0.5374, 0.9476, 1.853, 0.01], ["S", 0.2814, 0.2559, 3.968, 0.01], ["S", 0.7814, 0.2441, 3.968, -0.01]], "relaxed_in": "r²SCAN+rVV10"}, "bulk_crystal": {"cell": {"a": 8.57, "b": 8.349, "c": 6.698, "beta": 93.41}, "sites": [["Mn", "4e", 0.011, 0.066, 0.2147], ["Ge", "4e", 0.3041, 0.6971, 0.4934], ["S", "4e", 0.0816, 0.6631, 0.9577], ["S", "4e", 0.2148, 0.0532, 0.9764], ["S", "4e", 0.4651, 0.7544, 0.7534]], "relaxed_in": "r²SCAN+rVV10", "starting_structure": "a calculated one from the Open Quantum Materials Database"}}, "ground_state": {"method": "r²SCAN+rVV10", "program": "dft", "energy_above_hull_meV_per_atom": 62, "magnetic_order": "antiferromagnetic"}, "notes_on_the_results": {"notes": ["Where the edges lie is less sure than the gap, since other valleys may come close.", "In HSE06, by the DFT code, at the same positions and without spin–orbit coupling, the layer's gap is 2.94 eV. The crystal's gap in HSE06 is 2.85 eV.", "The remaining notes are on the crystal's structure and ground state.", "The crystal's relaxation moved far from the starting structure."]}, "run_times": {"this_property": ["r²SCAN+rVV10 single point, 12 runs (spin-polarised): from 21 s (20 atoms, 12 k-points, cell with vacuum) to 46 s (40 atoms, 24 k-points) on 16 vCPUs, summing to 6.8 min.", "r²SCAN+rVV10 relaxation in a fixed cell, 4 runs (20 atoms, 12 k-points, spin-polarised, cell with vacuum, 5 steps): 25 to 32 s each on 16 vCPUs (AMD EPYC), summing to 1.9 min.", "r²SCAN+rVV10 single point with band energies, 3 runs (20 atoms, 12 k-points, spin-polarised, cell with vacuum): from 33 s (bands at 10 k-points) to 82 s (bands at 40 k-points) on 16 vCPUs (AMD EPYC), summing to 2.7 min.", "HSE06 single point with band energies, 2 runs (spin-polarised): 53 s (40 atoms, 8 k-points, bands at 3 k-points) and 57 s (20 atoms, 6 k-points, bands at 2 k-points, cell with vacuum) on 32 vCPUs (AMD EPYC).", "Together these used 4.0 vCPU-hours."]}}